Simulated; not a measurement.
{"subject": "A step of wet etching: the Si–Si bond of Si(OH)₃–SiH₂PH₂, attacked in water by F⁻, with 3 further water molecules", "context": "The cluster is a free molecule that stands for one site of phosphorus-doped silicon, with no lattice to hold it. The etchant is met in ammonium fluoride and buffered HF. Clusters and etchants are crossed systematically, so this needn't be a workable etch, and one step's rate isn't a film's etch rate.", "cluster_smiles": "O[Si:1](O)(O)[SiH2:2]P", "etchant_smiles": "[F-:3]", "numbered_atoms": "1 is the centre, 2 leaves it, and 3 or an atom like it attacks. Protons on N, O, S and halogens are free to move, so the names are of the starting forms.", "total_charge": -1, "method": {"search": "A learned potential (OrbMol-v2), with a correction for the solvent that we fitted to DFT, searched at random for the complexes, intermediates and saddles, with protons passing directly or by way of the other molecules. It kept only paths on which the named etchant breaks the named bond, though a water may bind the centre too, and which leave the cluster's other bonds whole. So an attack by another of the molecules, on another bond or on a capping group may be faster. Most of that search ran on a quicker network that we taught to copy the potential, which then refined the lowest. All structures are closed shells, so no path by way of radicals, or of the solid's own electrons and holes, was searched.", "structures_and_vibrations": "B3LYP-D4 in PySCF, in a C-PCM continuum of water with SMD's radii (but at least 2 Å for metals), then converged the lowest candidates, followed each saddle downhill to both its ends by relaxations in short steps, and gave the vibrations, by differences of its forces. Its basis is def2-SVP on H to F, and def2-TZVP on heavier atoms without the main groups' f functions, with diffuse functions on N, chalcogens and halogens. Every structure, vibration and energy here is from DFT or beyond. ", "energies": "Final energies are single points by PySCF, in the def2-TZVPD basis with density fitting, in SMD's continuum of water at 25 °C, with SMD18's radii for Br and I and at least 2 Å for each metal. Elements past Kr have def2's scalar-relativistic core potentials, and there is no other relativity, no spin–orbit coupling and no counterpoise correction. The second continuum is C-PCM, with 1.2 times the van der Waals radii (1.32 Å for H, and at least 2.4 Å for metals) and no surface tensions. The values in a vacuum are on the same structures. There most ions with two or more negative charges don't bind their last electrons, which only the basis holds in. CCSD(T) is a composite estimate of its basis limit in a vacuum, with ωB97M-V's solvation energy added: Hartree–Fock in quadruple zeta, MP2's correlation extrapolated from triple and quadruple zeta (both by PySCF), and Psi4's DLPNO-CCSD(T) less its local MP2 in triple zeta, with its normal cut-offs, but for a tight one on pairs and looser ones on triples. The bases are jun-cc-pV(n+d)Z for H, B to F and Al to Cl, cc-pwCVnZ for the d block, and aug-cc-pwCVnZ less its highest diffuse shell for the heavier p block, with core potentials from Cu on. The d block's outer cores and the heavier p block's d shells are correlated, and other cores are frozen. On 14 small reactions of ours, the local approximation was 0.014 eV (0.6% of their mean size) from canonical CCSD(T) on average, and at most 0.04 eV (3%), and bound every complex a little too weakly. ωB97M-V was repeated in def2-QZVPPD, as a check of the basis. Psi4 repeated ωB97M-V as a second code, with PCMSolver's IEF-PCM on the same spheres, in the median of five tilings. It began from PySCF's orbitals in a small basis, and took from PySCF SMD's surface tensions and any core potentials' integrals.", "charges_and_bond_orders": "Charges, Wiberg's bond orders (both in intrinsic atomic orbitals) and frontier levels are ωB97M-V's in SMD. Atoms are numbered by their lines in that point's own structure, and angles are in degrees.", "free_energies": "A free energy adds to each method's energy the zero-point and thermal terms of a rigid rotor and harmonic oscillator, with Grimme's free-rotor entropy for soft modes, at 1 mol/L. Each state is the lowest arrangement that was found for it, with no symmetry number or entropy of conformers, so values are for one bond. Changes of conformer and of hydrogen bonds, the moves of protons away from an intermediate's centre or within the reactants' and products' complexes, and a metal's uptake of water are all taken to be fast.", "barriers_and_rates": "The barrier is the largest rise in free energy along the path, from the separate reactants, their complex, or any intermediate that is reached before that rise's top. B3LYP-D4, with estimated thermal terms, judges which minima off the path are so reached. But where such a minimum seemed deep enough to raise the barrier, and its way in lay within about 30 kJ/mol of that top, ωB97M-V at 25 °C settles it for all methods. Every method's barrier is along the path that is lowest by ωB97M-V, which needn't be its own lowest. Rates are Eyring's, with no tunnelling or recrossing. The continuum is that of pure water at 25 °C at every temperature, which is a rough stand-in for a hot or concentrated bath, and its own entropy is counted in the energy. Bringing molecules together costs a gas's entropy here, so a barrier from the separate reactants probably grows too fast with temperature, by roughly 15 kJ/mol in 100 K, and these rates give no reliable activation energy."}, "known_errors": "These calculations missed their check against measurements, in every method. On 31 measured rates of molecules in water, ωB97M-V's barriers are 13 kJ/mol (17%) off on average, which is over a hundredfold in rate. It orders 49 of 53 clearly different pairs of molecules' rates rightly, but its differences are about as far off as the measured ones are large. Against 19 etch rates of Si, Ge and their compounds, each taken as one site's barrier, it's 27 kJ/mol (30%) off, and orders only 16 of 21 clear pairs rightly, so it doesn't predict selectivities. Its 22 activation energies are 30 kJ/mol (51%) too low on average. No molecule tested an oxidation, fluoride's attack on Si, or any bond of Si or Ge but Si–O, and nothing tested HfO₂, ZrO₂, a low-k film or any III–V compound but AlN. For Si–Si and Si–H bonds, ωB97M-V's barriers are 4 kJ/mol (5%) off on average against five etch rates of silicon, in baths with no oxidant. In our own tests, three new searches in place of the one, with an earlier and less thorough way of following them up, moved 102 barriers by 4 kJ/mol (6%) on average, 13 of them by over 10, and by at most 26. Converging and vibrating the structures again in a triple-zeta basis on every atom moved 21 smaller cases' barriers by 1.2 kJ/mol (1.4%) on average, and by at most 4. The forces leave out the grid's response. Adding it, on a finer grid, moved 34 structures' free energies by 0.3 kJ/mol on average (0.4% of a typical barrier), and by at most 3.", "separate_reactants": {"about": "The zero of every level is the cluster alone at 1 mol/L, and the etchant together with its waters at 1 mol/L, each in the continuum.", "cluster": {"centre": "Si2", "centre's_charge": 1.57, "centre's_neighbours": [{"atoms": "Si2–Si5", "group": "SiH₂(P), which leaves", "length_ang": 2.34, "bond_order": 0.87, "charge": 0.27}, {"atoms": "Si2–O1", "group": "OH", "length_ang": 1.652, "bond_order": 0.73, "charge": -0.92, "hydrogen_bonds_accepted": 0, "angle_from_the_leaving_atom": 110}, {"atoms": "Si2–O3", "group": "OH", "length_ang": 1.649, "bond_order": 0.74, "charge": -0.91, "hydrogen_bonds_accepted": 0, "angle_from_the_leaving_atom": 111}, {"atoms": "Si2–O4", "group": "OH", "length_ang": 1.644, "bond_order": 0.75, "charge": -0.91, "hydrogen_bonds_accepted": 0, "angle_from_the_leaving_atom": 116}], "highest_filled_eV": -9.053, "lowest_empty_eV": 0.71}, "etchant_with_its_waters": {"molecules": "F⁻ + 3 H₂O", "highest_filled_eV": -11.043, "imaginary_modes_counted_as_real_per_cm": ["44i"]}}, "mechanism": "associative: the centre takes a new group, and the bond breaks afterwards", "lowest_path_found": [{"point": "the reactants' complex", "molecules": "Si₂H₇PO₃ + F⁻ + 3 H₂O", "free_energy_at_25_C_kJ_per_mol": {"ωB97M-V": 12.2, "PBE0-D3(BJ)": 8.4, "r²SCAN-D4": 3.4, "LC-ωPBE-D3(BJ)": 15.9, "CCSD(T)": 15.8, "ωB97M-V in C-PCM": 2.4}, "energy_without_thermal_terms_by_ωB97M-V_kJ_per_mol": -61.2, "centre": "Si2", "centre's_charge": 1.53, "centre's_neighbours": [{"atoms": "Si2–Si5", "group": "SiH₂(P), which leaves", "length_ang": 2.337, "bond_order": 0.88, "charge": 0.29}, {"atoms": "Si2–O1", "group": "OH", "length_ang": 1.651, "bond_order": 0.74, "charge": -0.95, "hydrogen_bonds_accepted": 0, "angle_from_the_leaving_atom": 110}, {"atoms": "Si2–O3", "group": "OH", "length_ang": 1.644, "bond_order": 0.77, "charge": -0.94, "hydrogen_bonds_accepted": 0, "angle_from_the_leaving_atom": 109}, {"atoms": "Si2–O4", "group": "OH", "length_ang": 1.64, "bond_order": 0.78, "charge": -0.96, "hydrogen_bonds_accepted": 0, "angle_from_the_leaving_atom": 108}]}, {"point": "saddle 1", "what": "Between the two ends of its descents, Si2–F7 forms.", "unstable_mode_per_cm": "116i", "that_mode_mostly_changes": ["Si2–F7"], "free_energy_at_25_C_kJ_per_mol": {"ωB97M-V": 36.2, "PBE0-D3(BJ)": 44.0, "r²SCAN-D4": 34.0, "LC-ωPBE-D3(BJ)": 47.5, "CCSD(T)": 43.1, "ωB97M-V in C-PCM": 32.7}, "energy_without_thermal_terms_by_ωB97M-V_kJ_per_mol": -43.3, "centre": "Si2", "centre's_charge": 1.55, "centre's_neighbours": [{"atoms": "Si2–Si5", "group": "SiH₂(P), which leaves", "length_ang": 2.342, "bond_order": 0.86, "charge": 0.27}, {"atoms": "Si2–O1", "group": "OH", "length_ang": 1.7, "bond_order": 0.64, "charge": -0.95, "hydrogen_bonds_accepted": 0, "angle_from_the_leaving_atom": 102}, {"atoms": "Si2–O3", "group": "OH", "length_ang": 1.657, "bond_order": 0.74, "charge": -0.93, "hydrogen_bonds_accepted": 0, "angle_from_the_leaving_atom": 117}, {"atoms": "Si2–O4", "group": "OH", "length_ang": 1.666, "bond_order": 0.72, "charge": -0.92, "hydrogen_bonds_accepted": 0, "angle_from_the_leaving_atom": 119}, {"atoms": "Si2–F7", "group": "F", "length_ang": 2.196, "bond_order": 0.21, "charge": -0.66, "hydrogen_bonds_accepted": 2, "angle_from_the_leaving_atom": 80}]}, {"point": "intermediate 1", "what": "an adduct", "molecules": "Si₂H₇PO₃F⁻ + 3 H₂O", "free_energy_at_25_C_kJ_per_mol": {"ωB97M-V": 28.3, "PBE0-D3(BJ)": 34.5, "r²SCAN-D4": 27.4, "LC-ωPBE-D3(BJ)": 39.0, "CCSD(T)": 30.7, "ωB97M-V in C-PCM": 17.8}, "energy_without_thermal_terms_by_ωB97M-V_kJ_per_mol": -51.9, "centre": "Si2", "centre's_charge": 1.57, "centre's_neighbours": [{"atoms": "Si2–Si5", "group": "SiH₂(P), which leaves", "length_ang": 2.355, "bond_order": 0.85, "charge": 0.25}, {"atoms": "Si2–O1", "group": "OH", "length_ang": 1.696, "bond_order": 0.67, "charge": -0.88, "hydrogen_bonds_accepted": 1, "angle_from_the_leaving_atom": 119}, {"atoms": "Si2–O3", "group": "OH", "length_ang": 1.758, "bond_order": 0.55, "charge": -0.91, "hydrogen_bonds_accepted": 1, "angle_from_the_leaving_atom": 94}, {"atoms": "Si2–O4", "group": "OH", "length_ang": 1.696, "bond_order": 0.68, "charge": -0.89, "hydrogen_bonds_accepted": 1, "angle_from_the_leaving_atom": 121}, {"atoms": "Si2–F7", "group": "F", "length_ang": 1.785, "bond_order": 0.43, "charge": -0.67, "hydrogen_bonds_accepted": 0, "angle_from_the_leaving_atom": 88}]}, {"point": "saddle 2", "what": "Between the two ends of its descents, Si2–Si5 breaks and H11 moves from O1 to Si5.", "unstable_mode_per_cm": "66i", "that_mode_mostly_changes": ["Si2–Si5"], "free_energy_at_25_C_kJ_per_mol": {"ωB97M-V": 40.4, "PBE0-D3(BJ)": 49.0, "r²SCAN-D4": 45.2, "LC-ωPBE-D3(BJ)": 67.5, "CCSD(T)": 42.6, "ωB97M-V in C-PCM": 33.3}, "energy_without_thermal_terms_by_ωB97M-V_kJ_per_mol": -20.1, "centre": "Si2", "centre's_charge": 1.94, "centre's_neighbours": [{"atoms": "Si2–Si5", "group": "SiH₂(P), which leaves", "length_ang": 3.325, "bond_order": 0.16, "charge": -0.22}, {"atoms": "Si2–O1", "group": "OH", "length_ang": 1.648, "bond_order": 0.71, "charge": -0.87, "hydrogen_bonds_accepted": 2, "angle_from_the_leaving_atom": 79}, {"atoms": "Si2–O3", "group": "OH", "length_ang": 1.639, "bond_order": 0.73, "charge": -0.87, "hydrogen_bonds_accepted": 1, "angle_from_the_leaving_atom": 79}, {"atoms": "Si2–O4", "group": "OH", "length_ang": 1.632, "bond_order": 0.77, "charge": -0.9, "hydrogen_bonds_accepted": 0, "angle_from_the_leaving_atom": 81}, {"atoms": "Si2–F7", "group": "F", "length_ang": 1.615, "bond_order": 0.6, "charge": -0.6, "hydrogen_bonds_accepted": 0, "angle_from_the_leaving_atom": 178}], "other_changing_bonds": [{"atoms": "Si5–H11", "length_ang": 2.743, "bond_order": 0.04}], "other_imaginary_modes_counted_as_real_per_cm": ["7i"]}, {"point": "the products' complex", "molecules": "SiH₂O₃F⁻ + SiH₅P + 3 H₂O", "free_energy_at_25_C_kJ_per_mol": {"ωB97M-V": -81.9, "PBE0-D3(BJ)": -65.6, "r²SCAN-D4": -81.2, "LC-ωPBE-D3(BJ)": -65.1, "CCSD(T)": -79.3, "ωB97M-V in C-PCM": -85.9}, "energy_without_thermal_terms_by_ωB97M-V_kJ_per_mol": -148.0, "centre": "Si2", "centre's_charge": 1.92, "centre's_neighbours": [{"atoms": "Si2–Si5", "group": "SiH₃(P), which leaves", "length_ang": 4.373, "bond_order": 0, "charge": 0.56}, {"atoms": "Si2–O1", "group": "O", "length_ang": 1.576, "bond_order": 0.99, "charge": -1.09, "hydrogen_bonds_accepted": 2}, {"atoms": "Si2–O3", "group": "OH", "length_ang": 1.652, "bond_order": 0.71, "charge": -0.93, "hydrogen_bonds_accepted": 0}, {"atoms": "Si2–O4", "group": "OH", "length_ang": 1.642, "bond_order": 0.74, "charge": -0.95, "hydrogen_bonds_accepted": 0}, {"atoms": "Si2–F7", "group": "F", "length_ang": 1.635, "bond_order": 0.58, "charge": -0.61, "hydrogen_bonds_accepted": 0}]}], "barrier": {"at_25_C_kJ_per_mol": {"ωB97M-V": 40.4, "PBE0-D3(BJ)": 49.0, "r²SCAN-D4": 45.2, "LC-ωPBE-D3(BJ)": 67.5, "CCSD(T)": 43.1, "ωB97M-V in C-PCM": 33.3}, "range_over_the_methods_kJ_per_mol": 34.2, "that_range_as_percent_of_ωB97M-V's_barrier": 85, "by_ωB97M-V_it_runs": "from the separate reactants to saddle 2", "its_parts_by_ωB97M-V_kJ_per_mol": {"energy_in_a_vacuum": -141.9, "the_continuum": 121.8, "zero_point_energy": 7.7, "thermal_enthalpy": -0.1, "minus_T_times_entropy": 52.9}, "the_same_rise_by_the_structures'_B3LYP-D4_kJ_per_mol": 68.0, "the_same_rise_in_repeats_kJ_per_mol": {"ωB97M-V/def2-QZVPPD": 37.5, "ωB97M-V by Psi4": 40.4}}, "rates": [{"celsius": 25, "barrier_by_ωB97M-V_kJ_per_mol": 40.4, "log10_of_the_rate_per_second_with_1_mol_per_L_of_etchant": {"ωB97M-V": 5.7, "PBE0-D3(BJ)": 4.2, "r²SCAN-D4": 4.9, "LC-ωPBE-D3(BJ)": 1.0, "CCSD(T)": 5.2, "ωB97M-V in C-PCM": 7.0}, "log10_of_the_dilute_rate_constant_from_the_separate_reactants_by_ωB97M-V_L_per_mol_s": 5.7}, {"celsius": 80, "barrier_by_ωB97M-V_kJ_per_mol": 50.4, "log10_of_the_rate_per_second_with_1_mol_per_L_of_etchant": {"ωB97M-V": 5.4, "PBE0-D3(BJ)": 4.1, "r²SCAN-D4": 4.7, "LC-ωPBE-D3(BJ)": 1.4, "CCSD(T)": 4.7, "ωB97M-V in C-PCM": 6.3}}], "another_path": {"mechanism": "associative: the centre takes a new group, and the bond breaks afterwards", "points": ["the reactants' complex", "saddle 1", "intermediate 1", {"point": "saddle 3", "what": "Between the two ends of its descents, Si2–Si5 breaks.", "unstable_mode_per_cm": "108i", "that_mode_mostly_changes": ["Si2–Si5"], "free_energy_at_25_C_kJ_per_mol": {"ωB97M-V": 46.2, "PBE0-D3(BJ)": 48.9, "r²SCAN-D4": 45.1, "LC-ωPBE-D3(BJ)": 68.5, "CCSD(T)": 52.1, "ωB97M-V in C-PCM": 36.2}, "energy_without_thermal_terms_by_ωB97M-V_kJ_per_mol": -32.6, "centre": "Si2", "centre's_charge": 1.86, "centre's_neighbours": [{"atoms": "Si2–Si5", "group": "SiH₂(P), which leaves", "length_ang": 3.043, "bond_order": 0.32, "charge": -0.15}, {"atoms": "Si2–O1", "group": "OH", "length_ang": 1.643, "bond_order": 0.73, "charge": -0.9, "hydrogen_bonds_accepted": 1, "angle_from_the_leaving_atom": 87}, {"atoms": "Si2–O3", "group": "OH", "length_ang": 1.655, "bond_order": 0.73, "charge": -0.91, "hydrogen_bonds_accepted": 0, "angle_from_the_leaving_atom": 83}, {"atoms": "Si2–O4", "group": "OH", "length_ang": 1.654, "bond_order": 0.73, "charge": -0.91, "hydrogen_bonds_accepted": 0, "angle_from_the_leaving_atom": 85}, {"atoms": "Si2–F7", "group": "F", "length_ang": 1.651, "bond_order": 0.54, "charge": -0.63, "hydrogen_bonds_accepted": 0, "angle_from_the_leaving_atom": 177}]}, {"point": "intermediate 2", "what": "an intermediate with the bond broken and a new group on the centre", "molecules": "SiH₃O₃F + SiH₄P⁻ + 3 H₂O", "free_energy_at_25_C_kJ_per_mol": {"ωB97M-V": 18.7, "PBE0-D3(BJ)": 21.6, "r²SCAN-D4": 13.3, "LC-ωPBE-D3(BJ)": 45.4, "CCSD(T)": 22.0, "ωB97M-V in C-PCM": 4.7}, "energy_without_thermal_terms_by_ωB97M-V_kJ_per_mol": -55.2, "centre": "Si2", "centre's_charge": 1.98, "centre's_neighbours": [{"atoms": "Si2–Si5", "group": "SiH₂(P), which leaves", "length_ang": 4.245, "bond_order": 0, "charge": -0.18}, {"atoms": "Si2–O1", "group": "OH", "length_ang": 1.623, "bond_order": 0.78, "charge": -0.94, "hydrogen_bonds_accepted": 0, "angle_from_the_leaving_atom": 150}, {"atoms": "Si2–O3", "group": "OH", "length_ang": 1.628, "bond_order": 0.76, "charge": -0.93, "hydrogen_bonds_accepted": 1, "angle_from_the_leaving_atom": 42}, {"atoms": "Si2–O4", "group": "OH", "length_ang": 1.623, "bond_order": 0.78, "charge": -0.94, "hydrogen_bonds_accepted": 0, "angle_from_the_leaving_atom": 79}, {"atoms": "Si2–F7", "group": "F", "length_ang": 1.612, "bond_order": 0.61, "charge": -0.59, "hydrogen_bonds_accepted": 0, "angle_from_the_leaving_atom": 98}]}, {"point": "saddle 4", "what": "Between the two ends of its descents, H22 moves from O3 to Si5.", "unstable_mode_per_cm": "967i", "that_mode_mostly_changes": ["O3–H22", "Si5–H22"], "free_energy_at_25_C_kJ_per_mol": {"ωB97M-V": 22.4, "PBE0-D3(BJ)": 21.9, "r²SCAN-D4": 8.1, "LC-ωPBE-D3(BJ)": 44.3, "CCSD(T)": 27.0, "ωB97M-V in C-PCM": 9.8}, "energy_without_thermal_terms_by_ωB97M-V_kJ_per_mol": -41.8, "centre": "Si2", "centre's_charge": 1.96, "centre's_neighbours": [{"atoms": "Si2–Si5", "group": "SiH₂(P), which leaves", "length_ang": 4.104, "bond_order": 0, "charge": 0.02}, {"atoms": "Si2–O1", "group": "OH", "length_ang": 1.634, "bond_order": 0.76, "charge": -0.95, "hydrogen_bonds_accepted": 0, "angle_from_the_leaving_atom": 152}, {"atoms": "Si2–O3", "group": "OH", "length_ang": 1.609, "bond_order": 0.84, "charge": -0.99, "hydrogen_bonds_accepted": 1, "angle_from_the_leaving_atom": 41}, {"atoms": "Si2–O4", "group": "OH", "length_ang": 1.634, "bond_order": 0.76, "charge": -0.95, "hydrogen_bonds_accepted": 0, "angle_from_the_leaving_atom": 80}, {"atoms": "Si2–F7", "group": "F", "length_ang": 1.619, "bond_order": 0.6, "charge": -0.6, "hydrogen_bonds_accepted": 0, "angle_from_the_leaving_atom": 98}], "other_changing_bonds": [{"atoms": "O3–H22", "length_ang": 1.205, "bond_order": 0.41}, {"atoms": "Si5–H22", "length_ang": 1.87, "bond_order": 0.5}]}, "the products' complex"], "barrier_at_25_C_kJ_per_mol": {"ωB97M-V": 46.2, "PBE0-D3(BJ)": 48.9, "r²SCAN-D4": 45.1, "LC-ωPBE-D3(BJ)": 68.5, "CCSD(T)": 52.1, "ωB97M-V in C-PCM": 36.2}}, "net_reaction": {"about": "That bond's reaction with the neutral reagent, between separate molecules in the continuum with no explicit water, each at 1 mol/L but for water, which is pure. Against eight measured equilibria, ωB97M-V's net reactions are 28 kJ/mol (109%) too favourable for the four in which HF replaces a borate's OH, and 6 (47%) off on average for the rest. Against the NBS tables (Wagman et al., J. Phys. Chem. Ref. Data 11, Suppl. 2, 1982), ωB97M-V in SMD hydrates a lone HF 14 kJ/mol (43%) too weakly, and a water 4 kJ/mol (16%) too strongly, which by itself makes the side with HF too high.", "smiles": "F + O[Si](O)(O)[SiH2]P >> O[Si](O)(O)F + [SiH3]P", "free_energy_at_25_C_kJ_per_mol": {"ωB97M-V": -161.9, "PBE0-D3(BJ)": -139.3, "r²SCAN-D4": -157.1, "LC-ωPBE-D3(BJ)": -146.0, "CCSD(T)": -158.7, "ωB97M-V in C-PCM": -165.3}, "energy_without_thermal_terms_by_ωB97M-V_kJ_per_mol": -149.8}, "starts_in_the_search": 8574, "series": ["Si(OH)₃ bound to a substituted Si, in which what changes is the group that leaves", "Si(OH)₃–SiH₂PH₂ with each etchant"], "structures_ang": {"the separate cluster": ["O -0.393 1.979 -0.287", "Si -0.224 0.755 0.810", "O 1.249 0.777 1.551", "O -1.218 1.119 2.068", "Si -0.586 -1.304 -0.241", "P 0.922 -1.603 -1.924", "H -0.029 1.864 -1.179", "H 2.030 0.522 1.036", "H -2.163 1.239 1.892", "H -0.431 -2.432 0.715", "H -1.947 -1.375 -0.836", "H 0.741 -0.302 -2.471", "H 2.048 -1.238 -1.135"], "the reactants' complex": ["O 0.433 0.600 -1.116", "Si -0.779 -0.422 -0.657", "O -2.203 0.369 -0.875", "O -0.564 -0.892 0.899", "Si -0.776 -2.338 -1.995", "P 1.269 -3.346 -1.950", "F 1.088 0.402 2.332", "O 2.716 0.339 0.321", "O -2.457 2.487 0.782", "O 0.008 2.720 1.910", "H 1.319 0.485 -0.683", "H -2.356 1.159 -0.286", "H 0.078 -0.390 1.494", "H -1.070 -2.031 -3.422", "H -1.767 -3.356 -1.545", "H 1.397 -3.297 -0.535", "H 1.999 -2.146 -2.169", "H 3.093 -0.552 0.251", "H 2.184 0.335 1.167", "H -1.567 2.568 1.217", "H -3.075 2.306 1.507", "H 0.444 1.836 2.083", "H 0.586 3.163 1.271"], "saddle 1": ["O 1.592 -2.797 0.422", "Si 0.499 -1.497 0.490", "O 0.259 -1.300 -1.137", "O -0.633 -2.339 1.375", "Si 1.784 0.141 1.562", "P 2.474 1.643 -0.014", "F -1.012 0.081 0.709", "O -0.857 2.406 -0.512", "O -3.270 -0.520 -0.514", "O -1.513 0.491 -2.474", "H 2.363 -2.657 -0.145", "H -0.354 -0.612 -1.472", "H -1.387 -1.778 1.614", "H 2.978 -0.447 2.239", "H 1.059 0.928 2.595", "H 3.587 2.162 0.700", "H 3.230 0.711 -0.774", "H -0.905 1.570 0.023", "H 0.098 2.585 -0.569", "H -3.968 0.080 -0.211", "H -2.474 -0.290 0.033", "H -1.270 1.297 -1.966", "H -2.281 0.142 -1.973"], "intermediate 1": ["O 0.766 -0.942 0.454", "Si -0.648 -0.509 -0.376", "O -0.171 1.177 -0.224", "O -2.076 -0.252 0.502", "Si -0.627 -0.464 -2.730", "P 1.542 -0.839 -3.346", "F -1.058 -2.243 -0.482", "O -1.900 1.110 2.951", "O 0.550 2.261 2.166", "O 2.318 0.094 2.450", "H 0.849 -1.903 0.544", "H -0.802 1.788 -0.630", "H -2.608 -1.056 0.594", "H -0.956 0.875 -3.304", "H -1.532 -1.443 -3.400", "H 1.294 -1.198 -4.700", "H 1.581 -2.180 -2.876", "H -2.016 0.622 2.105", "H -1.038 1.566 2.822", "H 1.251 1.627 2.434", "H 0.292 1.921 1.270", "H 1.791 -0.275 1.698", "H 3.197 0.265 2.079"], "saddle 2": ["O -0.784 -0.873 -0.737", "Si 0.330 0.231 -1.241", "O 0.822 1.318 -0.117", "O 1.433 -0.270 -2.334", "Si 2.196 -1.694 0.726", "P 3.033 -0.248 2.378", "F -0.611 1.176 -2.152", "O -2.964 0.435 0.741", "O -3.023 -1.632 -2.312", "O -1.260 2.618 1.281", "H -0.383 -1.586 -0.204", "H 1.458 1.000 0.549", "H 2.059 -0.922 -1.973", "H 1.714 -2.761 1.698", "H 3.531 -2.341 0.387", "H 1.790 0.345 2.743", "H 3.395 0.834 1.522", "H -2.330 -0.119 0.250", "H -2.440 1.237 0.960", "H -2.248 -1.381 -1.770", "H -3.733 -1.054 -1.996", "H -1.502 3.425 0.803", "H -0.485 2.262 0.795"], "the products' complex": ["O -1.159 -0.747 1.065", "Si 0.133 -1.602 1.357", "O 0.458 -2.812 0.279", "O 1.519 -0.744 1.552", "Si 0.674 1.270 -1.895", "P 0.770 -0.910 -2.515", "F -0.038 -2.480 2.726", "O -1.360 1.792 1.603", "O -2.644 -1.154 -1.090", "O 1.258 1.863 2.292", "H -1.304 0.806 1.372", "H 0.291 1.955 2.076", "H 1.444 0.199 1.848", "H 1.672 1.491 -0.822", "H 0.963 2.192 -3.023", "H -0.109 -0.789 -3.622", "H 1.968 -0.796 -3.269", "H -1.515 2.240 0.758", "H -0.685 1.551 -1.375", "H -2.065 -1.025 -0.281", "H -2.153 -1.778 -1.644", "H 0.565 -2.506 -0.642", "H 1.316 1.985 3.251"], "saddle 3": ["O 0.913 -0.222 -1.519", "Si 1.704 1.087 -0.919", "O 0.804 2.403 -0.477", "O 3.252 0.908 -0.367", "Si 0.907 0.086 1.842", "P -1.386 0.378 2.027", "F 2.139 1.716 -2.382", "O 0.082 -2.491 -0.341", "O -1.649 0.064 -2.552", "O -2.516 -1.575 -0.478", "H 0.685 -1.015 -0.965", "H 0.386 2.350 0.394", "H 3.298 0.561 0.537", "H 0.948 -1.391 2.185", "H 1.428 0.644 3.152", "H -1.438 1.780 1.799", "H -1.615 0.470 3.427", "H -0.884 -2.274 -0.349", "H 0.319 -2.541 0.599", "H -0.709 0.044 -2.258", "H -1.926 0.986 -2.440", "H -2.314 -0.966 -1.230", "H -2.429 -1.005 0.315"], "intermediate 2": ["O 2.046 1.828 1.649", "Si 1.267 1.662 0.236", "O -0.336 1.563 0.503", "O 1.820 0.461 -0.707", "Si -2.238 0.620 -1.919", "P -1.063 -1.122 -2.913", "F 1.619 3.011 -0.573", "O 0.731 -1.953 -0.233", "O 1.589 -0.201 3.357", "O -0.683 -0.856 1.915", "H 1.940 1.096 2.317", "H -0.791 0.028 1.501", "H 1.455 -0.456 -0.551", "H -3.438 -0.222 -1.511", "H -2.871 1.307 -3.121", "H -1.772 -1.451 -4.102", "H -0.056 -0.365 -3.570", "H 0.132 -2.022 -1.006", "H 0.143 -1.726 0.522", "H 2.244 -0.909 3.256", "H 0.760 -0.562 2.965", "H -0.952 1.359 -0.298", "H -1.549 -1.092 2.280"], "saddle 4": ["O 2.067 1.837 1.592", "Si 1.224 1.629 0.208", "O -0.356 1.481 0.473", "O 1.829 0.435 -0.729", "Si -2.178 0.549 -1.817", "P -1.037 -1.120 -2.932", "F 1.559 2.976 -0.625", "O 0.739 -2.007 -0.217", "O 1.547 -0.145 3.384", "O -0.673 -0.839 1.885", "H 1.940 1.140 2.288", "H -0.726 0.040 1.431", "H 1.468 -0.478 -0.576", "H -3.409 -0.233 -1.415", "H -2.748 1.432 -2.905", "H -1.794 -1.311 -4.119", "H -0.041 -0.309 -3.538", "H 0.148 -2.103 -0.990", "H 0.144 -1.753 0.524", "H 2.202 -0.857 3.333", "H 0.732 -0.517 2.971", "H -1.076 1.184 -0.446", "H -1.562 -1.030 2.221"]}, "run_times": ["search by a learned potential (OrbMol-v2) plus a model of solvation, 3 runs (10 to 23 atoms): 113 to 957 s each on 16 vCPUs (AMD EPYC, Intel Xeon).", "convergence of saddles, with the descents to their ends, by B3LYP-D4 in C-PCM water, in PySCF, 4 runs (23 atoms): 455 to 573 s each on 8 vCPUs (AMD EPYC, Intel Xeon).", "relaxation of the lowest candidates by B3LYP-D4 in C-PCM water, in PySCF, 4 runs (23 atoms): 289 to 533 s each on 8 vCPUs (AMD EPYC, Intel Xeon).", "vibrations by B3LYP-D4 in C-PCM water, in PySCF, 9 runs (13 to 23 atoms): 103 to 851 s each on 16 vCPUs (AMD EPYC, Intel Xeon).", "relaxation of the lowest candidates by B3LYP-D4 in C-PCM water, in PySCF, 5 runs (2 to 13 atoms): 12 to 185 s each on 4 vCPUs (AMD EPYC, Intel Xeon).", "vibrations by B3LYP-D4 in C-PCM water, in PySCF, 4 runs (2 to 10 atoms): 7 to 75 s each on 4 vCPUs (AMD EPYC, Intel Xeon).", "search by a learned potential (OrbMol-v2) plus a model of solvation, 3 runs (2 to 8 atoms): 11 to 142 s each on 4 vCPUs (AMD EPYC).", "def2-TZVPD single points in PySCF, in four functionals in SMD water, and in ωB97M-V also in C-PCM and a vacuum, 13 runs (2 to 23 atoms): 11 to 1,093 s each on 4 vCPUs (AMD EPYC, Intel Xeon).", "ωB97M-V/def2-QZVPPD single point in SMD water, in PySCF, 8 runs (23 atoms): 238 to 403 s each on 8 vCPUs (AMD EPYC, Intel Xeon).", "ωB97M-V/def2-QZVPPD single point in SMD water, in PySCF, 2 runs (10 to 13 atoms): 50 to 139 s each on 4 vCPUs (AMD EPYC)."]}